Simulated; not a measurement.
{"formula": "C14H12N6O6Zn", "space_group": "P2_1/c", "property": "electric field gradients and quadrupole couplings", "method": {"name": "r²SCAN+rVV10", "program": "dft", "known_error": "In our tests on 74 crystals, 83 quadrupole couplings of various elements lay typically 10% from the measured ones, and within 25% four times in five, though small ones can be far off."}, "notes": ["The gradients are for atoms at rest. Vzz is the tensor's principal value of largest size. A coupling is the size of eQVzz/h, for the isotope's tabulated quadrupole moment Q (Stone, IAEA, INDC(NDS)-0833, 2021). A site's number counts its element's sites in the structure's order.", "Our tests had no ²H, and no ¹⁴N in a molecule. Where water or a CH₃, NH₃ or NH₄ group turns, a measured coupling is an average, and can be far smaller.", "The remaining notes are on the crystal's structure and ground state.", "In a crystal of molecules, the gap in r²SCAN+rVV10 was typically 35 to 45% narrower than by G₀W₀ in our tests."], "caution": "Some of these results are doubtful; see the notes after them.", "values": {"sites": {"Zn": {"Vzz_1e21_V_per_m2": -4.96, "asymmetry": 0.5, "isotope": "67Zn", "quadrupole_coupling_size_MHz": 14.6, "highest_NQR_line_MHz": 4.2}, "C1": {"Vzz_1e21_V_per_m2": 1.69, "asymmetry": 0.99}, "C2": {"Vzz_1e21_V_per_m2": 3.63, "asymmetry": 0.7}, "C3": {"Vzz_1e21_V_per_m2": 2.5, "asymmetry": 0.85}, "C4": {"Vzz_1e21_V_per_m2": 3.06, "asymmetry": 0.09}, "C5": {"Vzz_1e21_V_per_m2": 2.51, "asymmetry": 0.24}, "C6": {"Vzz_1e21_V_per_m2": 4.28, "asymmetry": 0.12}, "C7": {"Vzz_1e21_V_per_m2": 2.68, "asymmetry": 0.67}, "O1": {"Vzz_1e21_V_per_m2": -14.3, "asymmetry": 0.67, "isotope": "17O", "quadrupole_coupling_size_MHz": 8.85, "highest_NQR_line_MHz": 2.47}, "O2": {"Vzz_1e21_V_per_m2": 13.1, "asymmetry": 0.27, "isotope": "17O", "quadrupole_coupling_size_MHz": 8.09, "highest_NQR_line_MHz": 2.39}, "O3": {"Vzz_1e21_V_per_m2": -12.6, "asymmetry": 0.75, "isotope": "17O", "quadrupole_coupling_size_MHz": 7.78, "highest_NQR_line_MHz": 2.14}, "N1": {"Vzz_1e21_V_per_m2": -6.76, "asymmetry": 0.06, "Vzz_axis": "at 58° to its shortest bond (to C)", "isotope": "14N", "quadrupole_coupling_size_MHz": 3.34, "highest_NQR_line_MHz": 2.55}, "N2": {"Vzz_1e21_V_per_m2": -9.15, "asymmetry": 0.88, "Vzz_axis": "at 42° to its shortest bond (to C)", "isotope": "14N", "quadrupole_coupling_size_MHz": 4.52, "highest_NQR_line_MHz": 4.38}, "N3": {"Vzz_1e21_V_per_m2": 6.7, "asymmetry": 0.97, "isotope": "14N", "quadrupole_coupling_size_MHz": 3.31, "highest_NQR_line_MHz": 3.29}, "H1": {"Vzz_1e21_V_per_m2": 3.34, "asymmetry": 0.12, "isotope": "2H", "quadrupole_coupling_size_MHz": 0.231, "highest_NQR_line_MHz": 0.18}, "H2": {"Vzz_1e21_V_per_m2": 3.27, "asymmetry": 0.15, "isotope": "2H", "quadrupole_coupling_size_MHz": 0.226, "highest_NQR_line_MHz": 0.178}, "H3": {"Vzz_1e21_V_per_m2": 2.79, "asymmetry": 0.09, "isotope": "2H", "quadrupole_coupling_size_MHz": 0.193, "highest_NQR_line_MHz": 0.149}, "H4": {"Vzz_1e21_V_per_m2": 2.87, "asymmetry": 0.05, "isotope": "2H", "quadrupole_coupling_size_MHz": 0.198, "highest_NQR_line_MHz": 0.151}, "H5": {"Vzz_1e21_V_per_m2": 2.71, "asymmetry": 0.2, "isotope": "2H", "quadrupole_coupling_size_MHz": 0.187, "highest_NQR_line_MHz": 0.15}, "H6": {"Vzz_1e21_V_per_m2": 2.85, "asymmetry": 0.03, "isotope": "2H", "quadrupole_coupling_size_MHz": 0.197, "highest_NQR_line_MHz": 0.149}}}, "structure": {"cell": {"a": 12.736, "b": 5.283, "c": 10.57, "beta": 99.91}, "sites": [["Zn", "2a", 0, 0, 0], ["C", "4e", 0.1856, 0.2447, 0.9446], ["C", "4e", 0.1915, 0.7046, 0.157], ["C", "4e", 0.2259, 0.0465, 0.036], ["C", "4e", 0.3001, 0.6635, 0.2004], ["C", "4e", 0.3354, 0.0223, 0.0777], ["C", "4e", 0.3731, 0.6753, 0.6608], ["C", "4e", 0.4061, 0.2102, 0.0369], ["O", "4e", -0.0066, 0.2404, 0.654], ["O", "4e", 0.0828, 0.2352, 0.4062], ["O", "4e", 0.4972, 0.7251, 0.4183], ["N", "4e", 0.155, 0.6093, 0.5769], ["N", "4e", 0.251, 0.1001, 0.4007], ["N", "4e", 0.3574, 0.1252, 0.447], ["H", "4e", 0.0313, 0.2385, 0.7431], ["H", "4e", 0.0398, 0.574, 0.8663], ["H", "4e", 0.1322, 0.5837, 0.1881], ["H", "4e", 0.3257, 0.509, 0.2658], ["H", "4e", 0.4041, -0.0205, 0.4233], ["H", "4e", 0.4578, 0.6974, 0.6938]], "relaxed_in": "r²SCAN+rVV10", "starting_structure": "a measured one from the Crystallography Open Database"}, "ground_state": {"method": "r²SCAN+rVV10", "program": "dft", "energy_above_hull_meV_per_atom": 199, "magnetic_order": "none"}, "notes_on_the_results": {"notes": ["By Löwdin's projections, N1's p orbital along the axis of Vzz holds 1.58 electrons, and the two across it 1.20 each on average; N2's p orbital along the axis of Vzz holds 1.57 electrons, and the two across it 1.13 each on average; N3's p orbital along the axis of Vzz holds 1.07 electrons, and the two across it 1.42 each on average. These counts move charge from anions to cations, so they compare only between sites with like neighbours, and to about 0.03 electron. In our tests such counts followed large changes of a gradient, but not always those of about 10%.", "Where the asymmetry is near 1, Vzz's sign and axis say little."]}, "run_times": {"this_property": ["r²SCAN+rVV10 single point with electric field gradients (78 atoms, 60 k-points): 49 s on 16 vCPUs (Intel Xeon).", "r²SCAN+rVV10 single point (78 atoms, 60 k-points): 50 s on 16 vCPUs (Intel Xeon).", "Together these used 26 vCPU-minutes."]}}